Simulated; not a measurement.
{"formula": "TbCuW2O8", "space_group": "P-1", "property": "electric field gradients and quadrupole couplings", "method": {"name": "r²SCAN", "program": "our DFT code", "known_error": "In our tests on 74 crystals, 83 quadrupole couplings of various elements lay typically 10% from the measured ones, and within 25% four times in five, though small ones can be far off."}, "notes": ["The gradients are for atoms at rest. Vzz is the tensor's principal value of largest size. A coupling is the size of eQVzz/h, for the isotope's tabulated quadrupole moment Q (Stone, IAEA, INDC(NDS)-0833, 2021). A site's number counts its element's sites in the structure's order.", "Spin–orbit coupling is left out, which can move the gradients at and beside W. In our tests it moved some heavy elements' by next to nothing, and Bi's in Bi₂Se₃ by over half.", "We haven't compared a gradient at W1 and W2 with measurement, so the known error doesn't cover it.", "Any hyperfine field from the 4f moments of Tb is left out.", "The remaining notes are on the crystal's structure and ground state.", "Tb is calculated as trivalent, with its 4f electrons held in the core, so their moment and levels are left out. Its PAW file is pslibrary's, regenerated with an added f projector that was set by agreement with VASP.", "r²SCAN binds monovalent Cu in oxides too weakly against divalent Cu and the metal, by about 0.1 eV for each Cu atom in our test against measurement. So it makes Cu₂O unstable against CuO and Cu, though the real one is stable. Tb's filled 4f level can really lie above the anions' bands, and narrow the gap greatly.", "r²SCAN puts Cu's and Ag's filled d levels too high, so such a compound's gap is typically 0.8 to 1.5 eV too narrow, and can close.", "The ground state's values with spin–orbit coupling are our DFT code's without it, plus the changes that VASP finds in r²SCAN, since our DFT code can't add it with our PAW files that hold 4f electrons in the core."], "caution": "Some of these results are doubtful; see the notes after them.", "structure": {"cell": {"a": 6.981, "b": 7.255, "c": 7.339, "alpha": 114.51, "beta": 115.66, "gamma": 90.69}, "sites": [["Tb", "2i", 0.1757, 0.2849, 0.4507], ["Cu", "2i", 0.2732, 0.6851, 0.0642], ["W", "2i", 0.2526, 0.2962, 0.0196], ["W", "2i", 0.3513, 0.8914, 0.7034], ["O", "2i", 0.0311, 0.3073, 0.0862], ["O", "2i", 0.1345, 0.9833, 0.8007], ["O", "2i", 0.1712, 0.334, 0.7738], ["O", "2i", 0.1799, 0.6325, 0.5562], ["O", "2i", 0.2853, 0.9825, 0.5013], ["O", "2i", 0.3838, 0.1832, 0.2641], ["O", "2i", 0.4515, 0.5446, 0.2442], ["O", "2i", 0.4844, 0.8288, 0.0172]], "relaxed_in": "r²SCAN", "starting_structure": "a measured one from the Crystallography Open Database"}, "values": {"sites": {"Tb": {"Vzz_1e21_V_per_m2": null}, "Cu": {"Vzz_1e21_V_per_m2": 7.38, "asymmetry": 0.86, "Vzz_axis": "at 75° to its shortest bond (to O)", "isotope": "63Cu", "quadrupole_coupling_size_MHz": 39.3, "highest_NQR_line_MHz": 21.9}, "W1": {"Vzz_1e21_V_per_m2": 26.1, "asymmetry": 0.19}, "W2": {"Vzz_1e21_V_per_m2": 26.4, "asymmetry": 0.25}, "O1": {"Vzz_1e21_V_per_m2": 3.14, "asymmetry": 0.37, "isotope": "17O", "quadrupole_coupling_size_MHz": 1.94, "highest_NQR_line_MHz": 0.569}, "O2": {"Vzz_1e21_V_per_m2": -4.1, "asymmetry": 0.37, "isotope": "17O", "quadrupole_coupling_size_MHz": 2.54, "highest_NQR_line_MHz": 0.743}, "O3": {"Vzz_1e21_V_per_m2": -1.0, "asymmetry": 0.61, "isotope": "17O", "quadrupole_coupling_size_MHz": 0.621, "highest_NQR_line_MHz": 0.175}, "O4": {"Vzz_1e21_V_per_m2": -2.61, "asymmetry": 0.91, "isotope": "17O", "quadrupole_coupling_size_MHz": 1.62, "highest_NQR_line_MHz": 0.434}, "O5": {"Vzz_1e21_V_per_m2": 1.32, "asymmetry": 0.77, "isotope": "17O", "quadrupole_coupling_size_MHz": 0.815, "highest_NQR_line_MHz": 0.224}, "O6": {"Vzz_1e21_V_per_m2": -2.22, "asymmetry": 0.65, "isotope": "17O", "quadrupole_coupling_size_MHz": 1.37, "highest_NQR_line_MHz": 0.385}, "O7": {"Vzz_1e21_V_per_m2": 3.87, "asymmetry": 0.85, "isotope": "17O", "quadrupole_coupling_size_MHz": 2.4, "highest_NQR_line_MHz": 0.65}, "O8": {"Vzz_1e21_V_per_m2": -1.91, "asymmetry": 0.76, "isotope": "17O", "quadrupole_coupling_size_MHz": 1.18, "highest_NQR_line_MHz": 0.325}}}, "ground_state": {"method": "r²SCAN", "program": "our DFT code", "energy_above_hull_meV_per_atom": 22, "magnetic_order_without_4f_moments": "none"}, "notes_on_the_results": {"notes": ["In 10²¹ V/m², Vzz comes out as −7.82 (asymmetry 0.61) at Tb. That isn't given as a value, since the 4f electrons are frozen as a round shell, which leaves out their own gradient.", "By Löwdin's projections, Cu's d orbitals hold 9.71 electrons, and dxy + dx²−y² − (dxz + dyz)/2 − dz² is −0.02, with z along the axis of Vzz. These counts move charge from anions to cations, so they compare only between sites with like neighbours, and to about 0.03 electron. A positive imbalance makes Vzz more positive, but uneven p orbitals, which aren't counted, often outweigh it.", "Where the asymmetry is near 1, Vzz's sign and axis say little."]}, "run_times": {"this_property": ["Our DFT code, r²SCAN single point with electric field gradients (24 atoms, 150 k-points): 27 s on 16 vCPUs (AMD EPYC).", "Our DFT code, r²SCAN single point (24 atoms, 150 k-points): 29 s on 16 vCPUs (AMD EPYC).", "Together these used 15 vCPU-minutes."]}}